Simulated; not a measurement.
{"fragment": "Mo", "formula": "Mo", "covered_by": "Si*, 8 in the cell, or 5.9 a nm²", "face": "Mo₃Si(110)", "about": "Part of a network of reactions for the thermal atomic layer deposition of Mo3Si on itself. The slab was cut from the crystal at rev-vdW-DF2's lattice (a = 4.891 Å), and is 6.7 Å thick, with its lowest 44% of atoms held and Si outermost. In rev-vdW-DF2 it had the lowest surface energy of 15 endings of 5 low-index faces that aren't polar, each in its smallest cell, at chemical potentials midway between those of the film's equilibria with its two neighbouring solids. In rev-vdW-DF2's tests of this slab with Cl, CO and an adatom, a finer k-mesh than the energies' moved an energy of adsorption by up to 0.008 eV (0.5%), a wider cell (where the site was the same) by 0.005 eV (0.3%), and more held layers by 0.05 eV (3.1%), where the percentages are of those energies' mean size.", "method": "Plane-wave PAW DFT in our DFT code. rev-vdW-DF2 made the structures and vibrations, from starts that learned potentials proposed, and r²SCAN+rVV10, optB88-vdW and RPBE are single points on those structures. optB88-vdW is close kin to rev-vdW-DF2, so their agreement shows little. RPBE has no dispersion, so it binds large fragments too weakly, to the slab and to each other. A star marks what is adsorbed. Energies are electronic, with no zero-point energy unless they say so. PET-MAD ran with D3 dispersion. The slab is Mo48Si24, with its lowest 32 atoms held, in a cell of 1.35 nm² by 22.5 Å, with a dipole correction. Its k-mesh is 2×2 shifted for structures and 3×3 shifted for energies, which are extrapolated from a Gaussian smearing of 0.2 eV. Each energy had a search for lower electronic states. rev-vdW-DF2's also tested for a magnet, and the other methods have spin only where it found one. In a bond or a structure the slab's atoms are marked (s) and the layer's (l), and z is from the slab's highest atom under the layer alone. Atoms count as bonded within 1.22 times the sum of their covalent radii plus 0.1 Å, and hollows of different stacking aren't told apart. Wavenumbers are with the slab held still, so by the reduced mass the stretch of a bond to one of its atoms is too low, by up to about half where that atom is much the lighter. The layer is held still too, so the stretch of a heavy atom's bond to one of its light atoms can be several times too low. The layer serves as the surface. Its atoms stay near their places in the lowest arrangement found in which all touch the slab, and none of the slab's moves by over about 1.8 Å. Each energy is taken against that layer alone. Whatever the equation names is added to the whole layer. Whether such a layer would form, or last at a process's temperature, isn't tested here.", "the_layer_alone_in_rev-vdW-DF2": {"copies_by_their_bonds": {"Si to 3 Mo and 2 Si": 8}, "contacts_of_bonding_length_between_copies": {"Si–Si": 8}}, "known_errors": ["Against 9 binding energies of H, O and small molecules on Ru, Rh and Ir, derived from measurements, the mean absolute error was 0.33 eV (29% of the mean size) in rev-vdW-DF2, 0.49 (43%) in r²SCAN+rVV10, 0.33 (29%) in optB88-vdW and 0.29 (25%) in RPBE. In rev-vdW-DF2, all of them were too strong. RPBE's error is mostly that of NH₃ and two alkanes, which it binds too weakly or not at all. In rev-vdW-DF2, 7 differences between them of over 0.2 eV (0.61 on average) were 25% off, and 100% had the right sign. So rev-vdW-DF2 missed our pass mark (0.2 eV and 25%, with differences under 50% off and 85% right in sign). Trends between faces are barely tested. No measured case had a halogen, a precursor or a large ligand, or was on Mo or a compound.", "That check is of clean faces. Among spectators only two values were checked, water's binding among O on Ru and CO's barrier to burning among O on Rh (with 0.44 of a layer, against the measured 0.5), and the mean absolute error was 0.18 eV (20% of the mean size) in rev-vdW-DF2, 0.33 (37%) in r²SCAN+rVV10, 0.18 (21%) in optB88-vdW and 0.27 (30%) in RPBE. These are too few for a pass.", "A lower arrangement may exist. A fragment that is no step's reactant has seldom had such a start.", "Of 161 random states and tops on covered faces, a search twice as long from another seed found one lower by over 0.1 eV for 29 (18%), by 1.12 eV at most, and only a higher one for 25. It found one for 1 of the 2 that had none.", "In 14 random cases with no spin in the narrower cells, VASP's r²SCAN+rVV10 gave the saddles' heights over their two ends within 0.008 eV of this program's on average (1.0% of their mean size), and 0.04 eV at worst."], "search": "The learned potential PET-MAD relaxed 32 starts. Another learned potential relaxed the lowest again, with more starts. DFT relaxed 4 of the proposed structures. The given state is from one that was taken from the path of a step.", "reaction": "Mo(solid) → Mo*", "its_energy_eV": {"covered": {"rev-vdW-DF2": 0.62, "r²SCAN+rVV10": 0.53, "optB88-vdW": 0.46, "RPBE": 0.63, "range": "0.17 eV, 30% of their mean size (0.16 eV without RPBE)", "signs": "agree"}, "clean": {"rev-vdW-DF2": 1.19, "r²SCAN+rVV10": 1.27, "optB88-vdW": 1.19, "RPBE": 1.09}}, "rise_from_the_clean_face_eV": {"rev-vdW-DF2": -0.57, "r²SCAN+rVV10": -0.73, "optB88-vdW": -0.72, "RPBE": -0.46, "range": "0.27 eV, 44% of their mean size (0.16 eV without RPBE)", "signs": "agree"}, "in_rev-vdW-DF2": {"bonded": "Mo to 5 Mo and 4 Si", "bonded_on_the_clean_face": "Mo to 3 Mo and 3 Si", "bonds_to_the_slab_Å": {"Mo1–Si(l)": [2.43, 2.43], "Mo1–Si(s)": [2.46, 2.46], "Mo1–Mo(s)": [2.49, 3.03, 3.03, 3.31, 3.31]}, "bader_charge_e": 0.13, "work_function_eV": {"the_layer_alone": 4.85, "with_it": 4.74}, "wavenumbers_cm-1": "182 189 230", "structure_Å": "Mo1 0.00 0.00 0.75; Mo(s) 0.00 0.00 -1.74; Mo(s) -1.98 1.41 -1.49; Mo(s) 1.98 -1.41 -1.49; Mo(s) 0.41 2.69 -0.58; Mo(s) -0.41 -2.69 -0.58; Si(s) 2.20 0.84 0.05; Si(s) -2.20 -0.84 0.05; Si(l) 1.29 -1.96 1.36; Si(l) -1.29 1.96 1.36"}, "notes_on_the_results": {"doubts": ["Mo* moves an atom of the slab or the layer by 1.15 Å, so it doesn't simply lie on the face as that was cut."]}, "run_times": ["a search for a fragment's layers with the learned potential PET-MAD (104 atoms): 2,033 s on 16 vCPUs (AMD EPYC).", "anneals by molecular dynamics, and relaxations with a learned potential, and not DFT (80 atoms): 95 s on one shared H100.", "relaxations with a learned potential, and not DFT, 2 runs (80 to 81 atoms): 2 to 7 s each on one shared H100.", "rev-vdW-DF2 relaxation of a slab in our DFT code, 9 runs (80 to 81 atoms): 58 to 303 s each on 16 vCPUs (AMD EPYC, Intel Xeon).", "rev-vdW-DF2 single point on a slab in our DFT code, with a search for lower electronic states, 3 runs (80 to 81 atoms): 61 to 676 s each on 16 vCPUs (AMD EPYC, Intel Xeon).", "a search for a fragment's poses with the learned potential PET-MAD (81 atoms): 104 s on 16 vCPUs (AMD EPYC).", "r²SCAN+rVV10 single point on a slab in our DFT code, with a search for lower electronic states, 2 runs (80 to 81 atoms): 133 to 327 s each on 16 vCPUs (AMD EPYC, Intel Xeon).", "optB88-vdW single point on a slab in our DFT code, with a search for lower electronic states, 2 runs (80 to 81 atoms): 55 to 88 s each on 16 vCPUs (AMD EPYC, Intel Xeon).", "RPBE single point on a slab in our DFT code, with a search for lower electronic states, 2 runs (80 to 81 atoms): 43 s each on 16 vCPUs (AMD EPYC, Intel Xeon).", "rev-vdW-DF2 force constants of an adsorbate by finite differences in our DFT code (81 atoms): 150 s on 16 vCPUs (Intel Xeon)."]}